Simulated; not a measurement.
{"formula": "Mg2NiIn3", "space_group": "Cmcm", "property": "optical response and colour of a metal", "method": {"name": "r²SCAN", "program": "dft", "known_error": "In our tests on 21 metals, its reflectance near 633 nm missed the measured one by 4 percentage points in the median, but by 19 to 28 in copper, TiN and AuAl₂, and in an earlier test by 38 in VN."}, "notes": ["The spectrum is that of independent particles, without local fields or spin–orbit coupling. The free electrons' damping isn't calculated, but taken as 0.1 eV. The transitions between bands are smeared by 0.1 eV, and their lifetimes, which would smooth peaks and dips, are left out.", "A reflectance is a flat surface's at normal incidence, and the colour is that of its mirror reflection in daylight. They and ε are means over polarisations. The film is free-standing and has that mean ε, and the sunlight is AM1.5G. The sphere is far smaller than the wavelength, and a value for a range is a mean over photon energy. The dip is the lowest clear local minimum from 390 to 750 nm, and its place is only rough.", "The lowest plasmon is taken as the first energy at which ε₁ rises through zero with an ε₂ under 2, or under 5 if that zero is sharp. The strongest peak of energy loss can lie far higher. Over 8 eV ε₁ often grazes zero, so the plasmon can be many eV wide, and another zero could have counted. Its energy hasn't been tested against measurement."], "values": {"unscreened_plasma_energy_of_free_electrons_eV": 4.27, "least_unscreened_plasma_energy_over_polarisations_eV": 3.62, "polarisation_of_plasmon_and_onset": "along c", "lowest_plasmon_eV": 11.86, "interband_onset_eV": null, "reflectance_percent": {"450 nm": 70, "550 nm": 66, "633 nm": 65, "650 nm": 64}, "permittivity_at_633_nm": {"ε1": -5.1, "ε2": 34}, "dip_in_reflectance": {"wavelength_nm": 690, "reflectance_percent": 63}, "interband_ε2": {"0.5 eV": 85, "0.75 eV": 56, "1 eV": 45, "1.25 eV": 36, "1.5 eV": 34, "2 eV": 33, "3 eV": 14, "5 eV": 3.4}, "plasmonic_quality_−ε1/ε2_at_633_nm": 0.15, "colour_CIELAB": {"L*": 85, "a*": 0, "b*": -3, "C*": 3}, "sunlight_absorbed_by_an_opaque_piece_percent": 32, "daylight_through_a_10_nm_film_percent": 13, "width_of_hyperbolic_range_eV": 0.0, "absorption_of_a_small_sphere_in_water_um2_per_um3": {"400 to 700 nm": 10, "700 to 1350 nm": 3.5}, "mean_interband_ε2_from_800_to_2500_nm": 48}, "structure": {"cell": {"a": 12.17, "b": 7.245, "c": 5.852}, "sites": [["Mg", "8e", 0.1702, 0, 0], ["Ni", "4c", 0, 0.0972, 0.25], ["In", "4c", 0, 0.7482, 0.25], ["In", "8g", 0.1261, 0.3862, 0.25]], "relaxed_in": "r²SCAN", "starting_structure": "a calculated one from the Alexandria database"}, "ground_state": {"method": "r²SCAN", "program": "dft", "energy_above_hull_meV_per_atom": 50, "magnetic_order": "none"}, "notes_on_the_results": {"notes": ["The free electrons' plasma energy is 4.27 eV (3.6 along a, 4.0 along b and 5.1 along c). The plasmon is given for light polarised along c, where the crystal conducts best. With the transitions between bands, the lowest plasmon lies at 11.86 eV, where that polarisation's ε₁ rises through zero and ε₂, with the free electrons' part, is 0.27.", "For light polarised along c, the ε₂ of the transitions between bands is already over 1 at 0.3 eV, the lowest energy that is looked at, so no onset is given. A clear window, in which it stays under 1 just above the plasmon, is looked for only where the plasmon lies under 5 eV.", "At 633 nm, depending on the polarisation, it reflects 63% along a, 67% along b and 65% along c, a contrast of 4 points.", "The absorption of a small sphere of it in water has no strong, clear peak between 0.5 and 5 eV, but rises to 118 μm² per μm³ by 5 eV. The sphere's plasmon needs ε₁ near −3.5 and a small ε₂.", "From 0.61 eV to 1.91 eV, ε₁ is negative for one polarisation and positive for another. But to count as hyperbolic it has to be larger in size than ε₂ in both, and no such range is 0.05 eV wide. Within that stretch it comes nearest at 0.92 eV, where ε is 15 + 44i along a, −1.2 + 43i along b and −47 + 61i along c."]}, "run_times": {"this_property": ["r²SCAN single point with independent-particle optics (12 atoms, 252 k-points, 63-point k-mesh for the optics, 163 bands, k·p interpolation between the k-points): 2.7 min on 4 vCPUs (AMD EPYC)."]}}